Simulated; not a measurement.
{"formula": "SnP2O6", "space_group": "Pbca", "property": "spin–orbit splittings at the band edges", "method": {"name": "r²SCAN with spin–orbit coupling", "program": "dft", "known_error": "In our tests on 11 semiconductors with no atom heavier than tellurium, r²SCAN's split-off energies were typically 5% under the measured ones (in Carrier and Wei, arXiv:cond-mat/0403409), while its gaps are usually too narrow, and its spin splittings have had only one test against measurement (Sakano et al., arXiv:1205.3005)."}, "notes": ["The bands, and so the gap, were made self-consistent with spin–orbit coupling, with no atom moved.", "The crystal has an inversion, which with time reversal keeps every level twofold, so no band's spins are split.", "The remaining notes are on the crystal's structure and ground state.", "The gap in r²SCAN+rVV10 is typically 20 to 30% too narrow, by our tests."], "structure": {"cell": {"a": 7.329, "b": 9.11, "c": 16.162}, "sites": [["Sn", "8c", 0.0448, 0.0045, 0.1878], ["P", "8c", 0.115, 0.7024, 0.0793], ["P", "8c", 0.2306, 0.7434, 0.9103], ["O", "8c", 0.0711, 0.6551, 0.4007], ["O", "8c", 0.0951, 0.1576, 0.4323], ["O", "8c", 0.1309, 0.6337, 0.5866], ["O", "8c", 0.1918, 0.6118, 0.1474], ["O", "8c", 0.2005, 0.6512, 0.9937], ["O", "8c", 0.2246, 0.1396, 0.8424]], "relaxed_in": "r²SCAN+rVV10", "starting_structure": "a calculated one from the Materials Project"}, "values": {"r²SCAN_gap_without_the_coupling_eV": 4.14, "r²SCAN_gap_with_the_coupling_eV": 4.13, "valence_top_at": "Γ", "conduction_bottom_at": "Γ", "valence_spin_splitting_meV": 0, "valence_spin_splitting_coefficient_α_eV_Å": 0, "conduction_spin_splitting_meV": 0, "conduction_spin_splitting_coefficient_α_eV_Å": 0}, "ground_state": {"method": "r²SCAN+rVV10", "program": "dft", "energy_above_hull_meV_per_atom": 23, "magnetic_order": "none"}, "notes_on_the_results": {"notes": ["Without the coupling, neither edge is a threefold level that lies clear of the other bands, so no split-off energy is given."]}, "run_times": {"this_property": ["r²SCAN single point, 2 runs (72 atoms): 38 s (12 k-points) and 1.9 min (40 k-points) on 4 vCPUs (Intel Xeon).", "r²SCAN single point with band energies (72 atoms, 12 k-points, bands at 28 k-points): 4 s on one H100 GPU.", "r²SCAN single point with band energies (72 atoms, 12 k-points, bands at 4 k-points): 23 s on 4 vCPUs (AMD EPYC 9R45).", "r²SCAN+SOC single point with band energies (72 atoms, 12 k-points, with a search for the band edges over many further k-points): 70 s on 16 vCPUs (AMD EPYC).", "Together these used 31 vCPU-minutes and 4 s of an H100."]}}